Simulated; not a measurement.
{"formula": "LaMgB3O7", "space_group": "Cmme", "property": "band gap under pressure", "method": {"name": "r²SCAN, from cells of slightly less and more volume with the shape and atoms relaxed, at 0 K", "program": "dft", "known_error": "In our tests of r²SCAN on nine mostly stiff crystals without moments, the gap's dE/d ln V was on average 1.0 eV from the measured one and its dE/dP 7 meV per GPa, though a soft crystal's error per GPa can be many times that."}, "notes": ["The remaining notes are on the crystal's structure and ground state.", "The gap in r²SCAN is typically 20 to 30% too narrow, by our tests."], "caution": "Some of these results are doubtful; see the notes after them.", "values": {"gap_slope_with_pressure_meV_per_GPa": null, "gap_slope_with_log_volume_eV": null, "least_direct_gap_slope_with_log_volume_eV": null, "hydrostatic_bulk_modulus_GPa": 196}, "structure": {"cell": {"a": 8.055, "b": 11.858, "c": 4.594}, "sites": [["La", "4e", 0.25, 0.25, 0], ["Mg", "4c", 0, 0, 0], ["B", "4b", 0.25, 0, 0.5], ["B", "8m", 0, 0.135, 0.4589], ["O", "4g", 0, 0.25, 0.3239], ["O", "8m", 0, 0.1385, 0.7629], ["O", "16o", 0.1476, 0.0755, 0.3158]], "relaxed_in": "r²SCAN", "starting_structure": "a guess, made by putting other elements into another crystal's structure, and relaxing or resizing it with learned potentials"}, "ground_state": {"method": "r²SCAN", "program": "dft", "energy_above_hull_meV_per_atom": 1, "band_gap_eV": 4.93, "magnetic_order": "none"}, "notes_on_the_results": {"notes": ["With 2% less and more volume (steps of 0.02 in ln V), and the shape and atoms relaxed, the pressure changes by +4.09 and −3.77 GPa, which is a bulk modulus of 196 GPa. Each 1% of volume changes a by 0.34%, b by 0.26% and c by 0.40%.", "The r²SCAN gap changes by +51 meV when squeezed and by −72 meV when stretched. Those make no single slope. The squeezed side alone gives a dE/d ln V of −2.54 eV and the stretched side −3.62, and neither counts as a result.", "The least direct gap changes by +47 meV when squeezed and by −67 meV when stretched. Those make no single slope. The squeezed side alone gives a dE/d ln V of −2.34 eV and the stretched side −3.33, and neither counts as a result."]}, "run_times": {"this_property": ["r²SCAN relaxation in a fixed cell, 6 runs (24 atoms, 192 k-points): from 10 s (1 step) to 33 s (4 steps) on 16 vCPUs, summing to 1.8 min.", "r²SCAN single point with band energies, 3 runs (24 atoms, 54 k-points): from 7 s (bands at 37 k-points) to 10 s (bands at 34 k-points) on 16 vCPUs (AMD EPYC), summing to 24 s.", "Together these used 35 vCPU-minutes."]}}